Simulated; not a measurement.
{"formula": "TiNi9Sb2", "space_group": "P4/mmm", "property": "plasma frequency and Fermi velocity", "method": {"name": "r²SCAN", "program": "The DFT code and BoltzTraP2 26.3.1", "known_error": "In our tests on 28 metals, its plasma frequencies missed the measured ones by 13% in the median and were mostly too high, most of all in the magnets Fe and FeSn, at 1.7 and 2.6 times the measured."}, "notes": ["BoltzTraP2 interpolated the bands from 140 irreducible k-points. The sums over the Fermi surface are at 300 K, without spin–orbit coupling. The plasma frequency is Drude's, unscreened. All electrons are taken to have one mean free path λ, which isn't calculated. Correlations that make electrons heavier are left out."], "values": {"plasma_frequency_eV": 2.65, "rms_fermi_velocity_1e5_m_per_s": 2.11, "resistivity_times_mean_free_path_1e-16_ohm_m2": 16.2, "lowest_plasma_frequency_eV": 1.68, "highest_plasma_frequency_eV": 3.02, "resistivity_times_mean_free_path_along_best_axis_1e-16_ohm_m2": 12.8, "resistivity_times_mean_free_path_along_worst_axis_1e-16_ohm_m2": 33.7}, "structure": {"cell": {"a": 3.663, "c": 10.895}, "sites": [["Ti", "1a", 0, 0, 0], ["Ni", "1c", 0.5, 0.5, 0], ["Ni", "2e", 0, 0.5, 0.5], ["Ni", "2h", 0.5, 0.5, 0.3309], ["Ni", "4i", 0, 0.5, 0.1583], ["Sb", "2g", 0, 0, 0.3294]], "relaxed_in": "r²SCAN", "starting_structure": "a calculated one from the Alexandria database"}, "ground_state": {"method": "r²SCAN", "program": "dft", "energy_above_hull_meV_per_atom": 31, "magnetic_order": "none"}, "notes_on_the_results": {"notes": ["The plasma frequency is 3.02 eV in the ab plane and 1.68 along c, with a root mean square of 2.65. On their own k-mesh, these sums have 0.74 states per eV and atom at the Fermi level.", "The resistivity times λ is 12.8 × 10⁻¹⁶ Ω m² in the ab plane and 33.7 along c, with a harmonic mean of 16.2."]}, "run_times": {"this_property": ["r²SCAN single point with band energies (12 atoms, 324 k-points, bands at 60 k-points): 16 s on 4 vCPUs (AMD EPYC).", "r²SCAN single point with band energies, 2 runs (12 atoms, 324 k-points): 10 s (bands at 140 k-points) and 17 s (bands at 320 k-points) on 16 vCPUs (AMD EPYC).", "BoltzTraP2, band interpolation and Boltzmann transport, 2 runs (12 atoms, 9 bands): 3 s (140 irreducible k-points) and 4 s (60 irreducible k-points) on 4 vCPUs (Intel Xeon).", "Together these used 8.7 vCPU-minutes."]}}